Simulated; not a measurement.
{"series": "V on La's site in different crystals", "what_changes": "the host, in order of its band gap", "about": "These values are gathered from the members' own records, and the series may have further members that aren't given here. A pair of members is compared in the methods that have both. The methods disagree on it if two put it in opposite orders, each by more than any stated margin, and it's otherwise too close to tell if one is within that margin. Signs are counted likewise. A percentage is null where the mean size is within the margin. Agreement between methods doesn't show that they're right.", "quantities": [{"quantity": "the donor level, at which it stops being positive, in eV below the conduction-band bottom", "methods_and_checks": ["Each member is one guest atom in a supercell at one k-point, corrected for the cell's size, and usually by a larger cell in r²SCAN, which in narrow gaps has four. With VASP its structures were searched for in PBEsol and relaxed in r²SCAN, with rVV10 where that is named. The hybrids HSE06 and DD-RSH-CAM, in our DFT code, start mainly from those and from each other's, and r²SCAN's levels are set against HSE06's band edges, so the three aren't independent. Spin–orbit coupling is left out. Where an element has several sites, members may be on different ones. A value that isn't settled is left out, and the members' own records have further doubts. On 104 measured levels r²SCAN was 14% of the gap off on average, which passed our mark. It missed on 3d metals on a site and in Ge. On 105 measured levels HSE06 was 13% of the gap off on average, which passed our mark. It missed on 3d metals on a site, on interstitials and in Ge. On 98 measured levels DD-RSH-CAM was 16% of the gap off on average, which passed our mark. It missed on 3d metals on a site, on interstitials, in Ge, on single acceptors, on interstitial hydrogen and on 3d metals. The tests of the method as it's run here weren't blind: the calculation, and our rules for which values count, were refined after results on those cases had been seen, though nothing was fitted to them. In earlier blind tests against measurement, all three passed our mark on hydrogen and missed it on single donors, and r²SCAN passed it on 3d metals and missed it on single acceptors. A level in the gap is never negative, so the tally of signs says nothing here."], "members": [{"member": "La2O3 (Ia-3)", "r²SCAN": 1.77, "HSE06": 1.79, "DD-RSH-CAM": 2.68}, {"member": "La2O3 (P-3m1)", "note": "It was also given starting structures that our other runs suggested, which other members may have lacked.", "r²SCAN": 2.12, "HSE06": 2.22, "DD-RSH-CAM": 2.95}, {"member": "LaAlO3 (R-3c)", "r²SCAN": 3.62, "HSE06": 3.97, "DD-RSH-CAM": 4.67}], "agreement": {"margin": 0.05, "all methods": {"on_each_member's_sign": {"agree": 3, "disagree": 0}, "on_each_pair's_order": {"agree": 3, "disagree": 0}}, "HSE06 against r²SCAN": {"on_each_member's_sign": {"agree": 3, "disagree": 0}, "on_each_pair's_order": {"agree": 3, "disagree": 0}, "mean_difference": 0.157, "mean_absolute_difference_as_percent_of_the_mean_size": 6.3, "mean_absolute_difference_in_changes_between_members_as_percent_of_their_mean_size": 17.8}, "DD-RSH-CAM against r²SCAN": {"on_each_member's_sign": {"agree": 3, "disagree": 0}, "on_each_pair's_order": {"agree": 3, "disagree": 0}, "mean_difference": 0.93, "mean_absolute_difference_as_percent_of_the_mean_size": 37.2, "mean_absolute_difference_in_changes_between_members_as_percent_of_their_mean_size": 11.9}}}, {"quantity": "the acceptor level, at which it turns negative, in eV above the valence-band top", "methods_and_checks": ["Each member is one guest atom in a supercell at one k-point, corrected for the cell's size, and usually by a larger cell in r²SCAN, which in narrow gaps has four. With VASP its structures were searched for in PBEsol and relaxed in r²SCAN, with rVV10 where that is named. The hybrids HSE06 and DD-RSH-CAM, in our DFT code, start mainly from those and from each other's, and r²SCAN's levels are set against HSE06's band edges, so the three aren't independent. Spin–orbit coupling is left out. Where an element has several sites, members may be on different ones. A value that isn't settled is left out, and the members' own records have further doubts. On 104 measured levels r²SCAN was 14% of the gap off on average, which passed our mark. It missed on 3d metals on a site and in Ge. On 105 measured levels HSE06 was 13% of the gap off on average, which passed our mark. It missed on 3d metals on a site, on interstitials and in Ge. On 98 measured levels DD-RSH-CAM was 16% of the gap off on average, which passed our mark. It missed on 3d metals on a site, on interstitials, in Ge, on single acceptors, on interstitial hydrogen and on 3d metals. The tests of the method as it's run here weren't blind: the calculation, and our rules for which values count, were refined after results on those cases had been seen, though nothing was fitted to them. In earlier blind tests against measurement, all three passed our mark on hydrogen and missed it on single donors, and r²SCAN passed it on 3d metals and missed it on single acceptors. A level in the gap is never negative, so the tally of signs says nothing here."], "members": [{"member": "La2O3 (Ia-3)", "r²SCAN": 3.67, "HSE06": 3.58, "DD-RSH-CAM": 4.36}, {"member": "La2O3 (P-3m1)", "note": "It was also given starting structures that our other runs suggested, which other members may have lacked.", "r²SCAN": 4.3, "HSE06": 4.27, "DD-RSH-CAM": 4.91}, {"member": "LaAlO3 (R-3c)", "r²SCAN": 3.29, "HSE06": 3.21, "DD-RSH-CAM": 3.73}], "agreement": {"margin": 0.05, "all methods": {"on_each_member's_sign": {"agree": 3, "disagree": 0}, "on_each_pair's_order": {"agree": 3, "disagree": 0}}, "HSE06 against r²SCAN": {"on_each_member's_sign": {"agree": 3, "disagree": 0}, "on_each_pair's_order": {"agree": 3, "disagree": 0}, "mean_difference": -0.0667, "mean_absolute_difference_as_percent_of_the_mean_size": 1.8, "mean_absolute_difference_in_changes_between_members_as_percent_of_their_mean_size": 5.9}, "DD-RSH-CAM against r²SCAN": {"on_each_member's_sign": {"agree": 3, "disagree": 0}, "on_each_pair's_order": {"agree": 3, "disagree": 0}, "mean_difference": 0.58, "mean_absolute_difference_as_percent_of_the_mean_size": 15.5, "mean_absolute_difference_in_changes_between_members_as_percent_of_their_mean_size": 24.8}}}, {"quantity": "formation energy from the elements at 0 K, with the Fermi level in mid-gap, in eV", "methods_and_checks": ["The guest comes from its element at 0 K, and any atom that it replaces returns to its own, so no compound limits their chemical potentials. The Fermi level is in the middle of HSE06's gap, and each method has its own lowest charge there. The elements have r²SCAN's structures and magnetic orders in each method, but for weak moments and moves worth under 0.05 eV, and any change that r²SCAN found in a larger supercell is added in each. Unless it's noted otherwise, the r²SCAN and rev-vdW-DF2 values are VASP's, shifted by our DFT code's difference from it on single points in r²SCAN. The HSE06 value comes from the same code and supercells as its levels, with no dispersion forces. The rev-vdW-DF2 value comes from single points in VASP on r²SCAN's structures and spins, at each charge within 0.5 eV of the lowest in r²SCAN. HSE06's and rev-vdW-DF2's formation energies haven't been checked against measurements."], "members": [{"member": "La2O3 (Ia-3)", "note": "The charge in mid-gap is +1 in r²SCAN, +1 in HSE06, +2 in rev-vdW-DF2. HSE06's value rests on elemental La and V, and a hybrid is poorly suited to a metal with partly filled d bands. The shift of VASP's values is 0.26 eV downwards.", "r²SCAN": 3.59, "HSE06": 3.06, "rev-vdW-DF2": 3.87}, {"member": "La2O3 (P-3m1)", "note": "The charge in mid-gap is +2 in r²SCAN, +1 in HSE06, +2 in rev-vdW-DF2. HSE06's value rests on elemental La and V, and a hybrid is poorly suited to a metal with partly filled d bands. The shift of VASP's values is 0.39 eV downwards. It was also given starting structures that our other runs suggested, which other members may have lacked.", "r²SCAN": 2.74, "HSE06": 2.34, "rev-vdW-DF2": 3.02}, {"member": "LaAlO3 (R-3c)", "note": "HSE06's value rests on elemental La and V, and a hybrid is poorly suited to a metal with partly filled d bands.", "r²SCAN": 5.33, "HSE06": 4.44, "rev-vdW-DF2": 5.77}], "agreement": {"margin": 0.1, "all methods": {"on_each_member's_sign": {"agree": 3, "disagree": 0}, "on_each_pair's_order": {"agree": 3, "disagree": 0}}, "HSE06 against r²SCAN": {"on_each_member's_sign": {"agree": 3, "disagree": 0}, "on_each_pair's_order": {"agree": 3, "disagree": 0}, "mean_difference": -0.607, "mean_absolute_difference_as_percent_of_the_mean_size": 15.6, "mean_absolute_difference_in_changes_between_members_as_percent_of_their_mean_size": 18.9}, "rev-vdW-DF2 against r²SCAN": {"on_each_member's_sign": {"agree": 3, "disagree": 0}, "on_each_pair's_order": {"agree": 3, "disagree": 0}, "mean_difference": 0.333, "mean_absolute_difference_as_percent_of_the_mean_size": 8.6, "mean_absolute_difference_in_changes_between_members_as_percent_of_their_mean_size": 6.2}}}]}